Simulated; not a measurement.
{"material": "amorphous SiO₂/largely crystalline HfO₂ with an oxide layer of 75% B and 25% Sm", "family": "dipole layers between amorphous silica and largely crystalline hafnia", "design": {"dopant": "Sm", "codopant": "B", "share": 75}, "added_cations_1e14_per_cm2": {"B": 5.44, "Sm": 1.81}, "method": "Learned potentials made this structure. NEP89 quenched the two films, and PET-MAD relaxed them, and then, with every mass set to 25 u, melted the middle of the stack at 5000 K, held it at 3200 K for 4.5 ps, cooled it to 1400 K in 9 ps and then to 100 K, and relaxed it. r²SCAN in our DFT code at 500 eV (PAW, Γ point, dipole correction) then relaxed it for up to 12 steps, towards 0.12 eV/Å. Atoms tagged 0 stayed where the potentials put them, and those tagged 2 moved as one body. The undoped stacks' and crystalline oxides' values were calculated beforehand in our DFT code, with the same PAW files. A threshold shift is the vacuum step of a blank, which is the same stack with a layer of HfO₂, less this stack's. The learned potential is poor for open 4f shells, so it melted Y in place of Sm, and only the DFT relaxation tells the two apart. There Sm is trivalent, with its 4f electrons held in the core, so their levels are left out of the gap.", "check_against_measurements": "This method missed its check: for six elements, differences between mean shifts were 0.32 V off, where 0.25 was allowed and predicting no change gives 0.44. That supports a large change's direction, and not its size. The other quantities are unchecked. No measured shift was compared for B. No measured shift was compared for Sm.", "limits": "There is no silicon channel, gate metal or fixed charge, and the layer was put at the interface by hand. The potentials have no explicit long-range electrostatics. PET-MAD's energies favour large dipoles more than r²SCAN's do, so it probably exaggerates differences between layers. The slab's free faces can set its gap. The melt's height is fixed by an assumed volume for each oxide, which the added thickness mostly repeats.", "note": "This is one small glass. Its step scatters from glass to glass by 0.6 to 1.2 V, depending on the layer, so only the mean of many is a prediction. A state's shares are as our DFT code divides it among the atoms, and another division would give other shares.", "caution": "Some of these results are doubtful; see the notes after them.", "zero_of_the_shifts": "The blank only adds HfO₂ to HfO₂, which should shift nothing, yet its vacuum step lies 0.26 ± 0.05 V from that of the stack with no layer, for an unknown cause. So the zero of these shifts is unsure by about that much, and those from the blank were mostly more negative than the measured ones. This layer's mean shift is negative from the blank and positive from the stack with no layer, so the calculation doesn't show which way it moves a threshold.", "threshold_shift_of_all_cells_V": {"mean": -0.208, "standard_error": 0.078, "cells": 127, "mean_from_the_stack_with_no_layer": 0.052}, "r2SCAN": {"vacuum_step_hafnia_less_silica_eV": -0.8, "slab_gap_eV": 3.67, "highest_filled_state_shares": {"O": 0.95, "Si": 0.0, "Hf": 0.04, "B": 0.0, "Sm": 0.0}, "lowest_empty_state_shares": {"O": 0.44, "Si": 0.0, "Hf": 0.55, "B": 0.0, "Sm": 0.0}, "threshold_shift_V": -0.749, "largest_force_left_eV_per_angstrom": 0.094, "dopants": {"B": {"effective_coordination_number": 2.97, "oxygen_bond_angstrom": 1.37, "share_of_its_oxygens_on_Si": 0.29, "share_of_its_oxygens_on_Hf": 0.59}, "Sm": {"effective_coordination_number": 6.05, "oxygen_bond_angstrom": 2.403, "share_of_its_oxygens_on_Si": 0.14, "share_of_its_oxygens_on_Hf": 0.79}}, "Si_O_Si_bridges": 44, "oxygens_on_one_Si": 8, "O_O_bonds": 0}, "structure_from_the_learned_potentials": {"cell_angstrom": [10.5, 10.5, 29.0], "elements": "O O Si O O O O O O O Si O O O Si Si O O Si Si O O Si Si O O Si O Si Si O Si Si Si Si Si O Si Si O Si O Si O O O O O Si O O O O O O Si O O O O O O O Si O O Si O O O O O Hf O O Hf O O O O O Hf Hf Hf O Hf O O O O Hf O O O Hf O O Hf Hf O O O O O O O Hf O O O Hf Hf Hf O O O O O O O O Hf O O O Hf Hf Hf O Hf O Hf O O Hf O O O O Hf Hf Hf O O O B O O O O B Sm B O O B O O O B O B Sm O", "tags": "01011101001011010000100101111100011100000000010100001111011111011111100021121221221111222221221111221121121221112112212122112112122221121122122111111111111111111111", "positions_angstrom": [[8.918, 8.432, 8.615], [3.573, 9.926, 12.729], [9.775, 1.052, 7.382], [7.552, 9.94, 10.273], [9.662, 8.956, 11.314], [5.435, 0.708, 11.274], [4.837, 8.443, 8.213], [10.356, 2.409, 13.532], [6.283, 1.078, 8.829], [0.777, 1.049, 6.794], [6.502, 7.804, 12.022], [5.702, 6.305, 5.785], [0.854, 0.868, 11.54], [4.979, 6.287, 10.153], [7.134, 6.383, 6.657], [2.301, 9.88, 13.726], [3.78, 4.45, 5.53], [2.109, 9.531, 5.669], [1.842, 8.138, 6.511], [5.511, 2.351, 8.184], [7.094, 8.55, 13.319], [2.535, 3.349, 7.484], [4.111, 5.93, 6.181], [8.677, 3.329, 10.637], [6.579, 3.515, 7.961], [1.025, 9.155, 13.058], [0.446, 1.587, 10.132], [3.398, 5.418, 12.085], [9.936, 9.363, 12.875], [8.512, 8.661, 10.19], [4.159, 5.885, 7.805], [8.142, 3.76, 7.683], [2.794, 3.078, 9.053], [1.202, 1.867, 12.817], [2.145, 4.522, 11.597], [6.82, 3.708, 12.901], [8.94, 2.442, 7.082], [2.239, 0.499, 6.368], [9.228, 8.556, 7.025], [8.087, 7.658, 6.255], [5.133, 6.892, 8.648], [8.111, 5.044, 6.658], [3.501, 2.99, 6.219], [4.367, 2.756, 9.252], [4.866, 2.257, 6.709], [10.242, 2.925, 10.714], [2.849, 6.98, 5.862], [5.624, 4.108, 11.847], [3.508, 9.333, 8.543], [3.264, 0.193, 7.649], [6.653, 6.576, 8.199], [2.259, 8.384, 8.08], [7.621, 7.46, 10.884], [7.02, 4.686, 14.215], [2.164, 3.07, 12.347], [4.419, 9.947, 11.376], [0.204, 7.961, 6.567], [2.344, 4.308, 10.0], [7.745, 2.003, 10.7], [5.719, 6.514, 12.638], [5.353, 8.659, 11.328], [1.928, 0.958, 13.959], [8.663, 4.085, 9.194], [6.758, 0.808, 10.331], [3.454, 9.796, 10.08], [8.174, 4.027, 12.004], [4.915, 5.539, 11.593], [1.86, 1.831, 9.433], [0.795, 5.322, 11.958], [9.102, 10.183, 6.773], [2.8, 1.732, 5.437], [9.939, 0.973, 9.002], [0.052, 8.138, 23.137], [5.187, 1.007, 19.997], [8.636, 3.027, 19.138], [7.051, 2.89, 23.139], [0.235, 4.467, 18.017], [1.804, 4.183, 23.511], [3.552, 1.414, 21.749], [5.274, 4.904, 20.018], [0.05, 9.389, 21.553], [3.552, 2.888, 23.137], [8.617, 5.349, 15.165], [0.129, 6.446, 18.971], [7.981, 4.579, 17.041], [6.457, 1.541, 15.462], [8.802, 1.744, 23.563], [3.552, 6.665, 21.751], [7.053, 6.664, 21.751], [8.8, 9.433, 23.511], [8.802, 5.552, 22.038], [0.558, 6.754, 16.928], [0.053, 6.667, 21.747], [1.801, 1.742, 23.561], [9.244, 2.908, 17.102], [0.768, 9.833, 17.336], [5.634, 8.195, 16.962], [7.087, 1.206, 19.087], [3.552, 8.139, 23.138], [5.301, 1.742, 23.562], [1.884, 7.786, 18.983], [6.251, 10.118, 15.712], [0.051, 1.416, 21.75], [0.266, 1.855, 18.11], [4.834, 4.111, 15.795], [5.302, 6.992, 23.563], [1.519, 5.056, 16.144], [7.051, 9.388, 21.554], [0.051, 4.14, 21.556], [1.852, 0.004, 19.882], [7.175, 4.671, 19.061], [10.459, 9.878, 19.216], [7.053, 8.137, 23.138], [6.531, 10.048, 18.107], [9.666, 8.151, 19.08], [5.298, 4.183, 23.512], [8.798, 4.184, 23.513], [10.174, 4.118, 15.68], [7.052, 1.415, 21.751], [6.004, 2.98, 18.749], [8.804, 6.992, 23.563], [5.302, 0.302, 22.038], [8.866, 5.608, 19.842], [1.505, 5.255, 19.977], [3.551, 4.139, 21.553], [0.6, 3.379, 19.586], [4.383, 3.005, 19.941], [1.8, 0.303, 22.036], [8.815, 0.361, 19.866], [5.301, 5.553, 22.039], [5.301, 9.433, 23.511], [8.8, 0.304, 22.038], [7.051, 4.138, 21.555], [7.523, 1.749, 17.159], [3.369, 8.915, 19.541], [1.8, 9.433, 23.509], [2.564, 2.722, 19.185], [6.146, 6.178, 17.877], [3.552, 9.387, 21.554], [0.052, 2.888, 23.139], [2.043, 8.264, 16.798], [1.801, 5.553, 22.039], [1.8, 6.992, 23.563], [3.132, 6.476, 16.354], [3.373, 9.643, 17.719], [0.494, 5.549, 13.289], [9.73, 5.837, 13.638], [7.64, 7.162, 15.206], [8.687, 1.82, 15.105], [5.023, 7.831, 19.278], [9.426, 1.508, 14.006], [5.327, 6.16, 15.718], [6.14, 9.507, 16.94], [2.604, 9.158, 15.112], [9.311, 0.305, 13.328], [4.002, 3.112, 16.118], [6.494, 2.272, 13.577], [2.634, 3.291, 16.39], [9.308, 8.401, 14.045], [8.013, 8.054, 14.228], [4.49, 1.816, 16.229], [5.633, 7.413, 18.161], [2.293, 1.113, 17.486], [1.488, 5.448, 14.234]]}, "structure_after_r2SCAN": {"cell_angstrom": [10.5, 10.5, 29.0], "elements": "O O Si O O O O O O O Si O O O Si Si O O Si Si O O Si Si O O Si O Si Si O Si Si Si Si Si O Si Si O Si O Si O O O O O Si O O O O O O Si O O O O O O O Si O O Si O O O O O Hf O O Hf O O O O O Hf Hf Hf O Hf O O O O Hf O O O Hf O O Hf Hf O O O O O O O Hf O O O Hf Hf Hf O O O O O O O O Hf O O O Hf Hf Hf O Hf O Hf O O Hf O O O O Hf Hf Hf O O O B O O O O B Sm B O O B O O O B O B Sm O", "tags": "01011101001011010000100101111100011100000000010100001111011111011111100021121221221111222221221111221121121221112112212122112112122221121122122111111111111111111111", "positions_angstrom": [[8.918, 8.432, 8.615], [3.638, 9.958, 12.683], [9.775, 1.052, 7.382], [7.607, 9.973, 10.276], [9.734, 8.979, 11.265], [5.476, 0.743, 11.261], [4.837, 8.443, 8.213], [10.474, 2.487, 13.437], [6.283, 1.078, 8.829], [0.777, 1.049, 6.794], [6.541, 7.875, 12.005], [5.702, 6.305, 5.785], [0.953, 0.888, 11.507], [5.002, 6.328, 10.158], [7.134, 6.383, 6.657], [2.374, 9.929, 13.672], [3.78, 4.45, 5.53], [2.109, 9.531, 5.669], [1.842, 8.138, 6.511], [5.511, 2.351, 8.184], [7.147, 8.661, 13.262], [2.535, 3.349, 7.484], [4.111, 5.93, 6.181], [8.74, 3.336, 10.621], [6.579, 3.515, 7.961], [1.084, 9.225, 13.017], [0.476, 1.577, 10.11], [3.46, 5.438, 12.065], [10.004, 9.465, 12.805], [8.549, 8.68, 10.188], [4.159, 5.885, 7.805], [8.142, 3.76, 7.683], [2.794, 3.078, 9.053], [1.314, 1.909, 12.761], [2.204, 4.562, 11.554], [6.952, 3.801, 12.864], [8.94, 2.442, 7.082], [2.239, 0.499, 6.368], [9.228, 8.556, 7.025], [8.087, 7.658, 6.255], [5.133, 6.892, 8.648], [8.111, 5.044, 6.658], [3.501, 2.99, 6.219], [4.367, 2.756, 9.252], [4.866, 2.257, 6.709], [10.3, 2.93, 10.67], [2.849, 6.98, 5.862], [5.756, 4.216, 11.817], [3.508, 9.333, 8.543], [3.264, 0.193, 7.649], [6.653, 6.576, 8.199], [2.259, 8.384, 8.08], [7.66, 7.483, 10.886], [7.191, 4.796, 14.144], [2.273, 3.105, 12.281], [4.466, 9.981, 11.333], [0.204, 7.961, 6.567], [2.368, 4.339, 9.958], [7.779, 2.036, 10.692], [5.724, 6.612, 12.663], [5.399, 8.693, 11.262], [2.019, 1.01, 13.925], [8.663, 4.085, 9.194], [6.8, 0.837, 10.325], [3.468, 9.82, 10.067], [8.306, 4.084, 11.973], [4.972, 5.601, 11.598], [1.878, 1.82, 9.393], [0.851, 5.37, 11.869], [9.102, 10.183, 6.773], [2.8, 1.732, 5.437], [9.939, 0.973, 9.002], [0.252, 8.227, 22.959], [5.38, 1.12, 19.833], [8.796, 3.101, 18.997], [7.252, 2.979, 22.961], [0.397, 4.524, 17.846], [2.005, 4.272, 23.333], [3.752, 1.504, 21.571], [5.452, 5.01, 19.846], [0.25, 9.478, 21.375], [3.752, 2.978, 22.959], [8.778, 5.498, 15.099], [0.265, 6.512, 18.822], [8.175, 4.669, 16.927], [6.592, 1.639, 15.371], [9.002, 1.833, 23.385], [3.752, 6.755, 21.573], [7.253, 6.754, 21.573], [9.0, 9.522, 23.333], [9.002, 5.642, 21.86], [0.635, 6.816, 16.77], [0.253, 6.756, 21.569], [2.001, 1.831, 23.383], [9.408, 2.984, 16.961], [0.903, 9.87, 17.179], [5.809, 8.295, 16.836], [7.276, 1.302, 18.954], [3.752, 8.228, 22.96], [5.502, 1.832, 23.385], [2.017, 7.819, 18.849], [6.416, 10.217, 15.591], [0.252, 1.505, 21.572], [0.409, 1.923, 17.957], [4.992, 4.132, 15.56], [5.503, 7.082, 23.385], [1.638, 5.115, 16.007], [7.251, 9.477, 21.376], [0.251, 4.229, 21.379], [2.053, 0.061, 19.695], [7.334, 4.763, 18.906], [10.63, 9.94, 19.068], [7.253, 8.227, 22.96], [6.73, 10.14, 17.98], [9.818, 8.224, 18.935], [5.498, 4.272, 23.334], [8.999, 4.274, 23.335], [10.301, 4.2, 15.503], [7.252, 1.505, 21.573], [6.184, 3.079, 18.582], [9.004, 7.081, 23.385], [5.502, 0.391, 21.86], [9.051, 5.67, 19.687], [1.683, 5.324, 19.796], [3.752, 4.228, 21.375], [0.777, 3.449, 19.424], [4.562, 3.104, 19.768], [2.001, 0.392, 21.858], [9.01, 0.447, 19.705], [5.502, 5.642, 21.861], [5.501, 9.522, 23.333], [9.001, 0.393, 21.86], [7.252, 4.227, 21.377], [7.687, 1.838, 17.029], [3.528, 8.917, 19.401], [2.0, 9.522, 23.331], [2.741, 2.813, 19.024], [6.321, 6.257, 17.707], [3.752, 9.476, 21.376], [0.252, 2.978, 22.961], [2.149, 8.29, 16.69], [2.001, 5.642, 21.861], [2.001, 7.082, 23.385], [3.222, 6.519, 16.221], [3.548, 9.603, 17.579], [0.585, 5.685, 13.192], [9.844, 6.051, 13.55], [7.744, 7.279, 15.126], [8.801, 1.895, 14.976], [5.21, 7.886, 19.141], [9.517, 1.598, 13.868], [5.432, 6.274, 15.471], [6.32, 9.597, 16.822], [2.739, 9.207, 15.03], [9.366, 0.428, 13.143], [4.132, 3.173, 15.925], [6.622, 2.356, 13.485], [2.775, 3.379, 16.18], [9.363, 8.591, 14.028], [8.082, 8.201, 14.18], [4.607, 1.875, 16.112], [5.815, 7.489, 18.011], [2.488, 1.147, 17.299], [1.598, 5.578, 14.108]]}, "notes_on_the_results": {"known_limit": "Where our DFT code holds a lanthanide's 4f shell in the core, it uses pslibrary's PAW files with an added f projector. That projector was set by agreement with VASP, so a repeat in VASP isn't wholly independent. "}, "run_times": ["melt and quench of 2 cells with the learned potential PET-MAD, 64 runs (164 atoms): 2,184 to 7,458 s each on 4 vCPUs (AMD EPYC, Intel Xeon).", "r²SCAN relaxation in our DFT code, 128 runs (164 atoms): 127 to 865 s each on 16 vCPUs (AMD EPYC, Intel Xeon).", "HSE06 single point in our DFT code, 4 runs (164 atoms): 640 to 742 s each on 16 vCPUs (AMD EPYC, Intel Xeon)."]}